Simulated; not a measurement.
{"formula": "HgBeTe2", "space_group": "Pmc2_1", "property": "second-order optical susceptibility", "method": {"name": "r²SCAN perturbation theory to third order, for the electrons at low frequency with the ions held, on the structure from r²SCAN+rVV10", "program": "The DFT code, with our own scripts for the figures over directions", "known_error": "In our tests on CdTe, ZnGeP₂, GaAs and ZnO, whose gaps in r²SCAN are under 1.5 eV, the largest entries were 1.2, 1.2, 1.35 and 3.2 times those measured with infrared light (ZnO's by Zu et al., arXiv:2304.14532), and a smaller entry was far rougher."}, "notes": ["The response has local fields but no excitons, and keeps r²SCAN's own gap, which is about 1.1 eV on its k-mesh, though a mesh can miss the band edges.", "d is half of χ⁽²⁾, in Voigt's notation with x, y and z along a, b and c. Symmetry, and Kleinman's at low frequency, gives the entries that aren't listed, and all change sign in the inverted crystal.", "A powder's d is Kurtz and Perry's root mean square over orientations, which ignores phase matching. The largest d is a size, without its sign.", "The tests that give the known error had no compound of Hg.", "The values leave out spin–orbit coupling.", "The remaining notes are on the crystal's structure and ground state.", "Without spin–orbit coupling, a narrow gap in r²SCAN+rVV10 of a compound of Sb, Te, Hg or Tl can be too wide as well as too narrow.", "With spin–orbit coupling a gap in r²SCAN+rVV10 is usually too narrow, so it needn't be nearer the real one than the gap without."], "values": {"powder_d_pm_per_V": 57.8, "largest_d_with_pump_and_harmonic_polarised_alike_pm_per_V": 113, "light_polarised_for_that_d": "along c", "d_pm_per_V": {"d33": 113, "d32": -58.9, "d31": -39.7}, "refractive_indices_for_light_polarised": {"along a": 2.975, "along b": 3.088, "along c": 3.067}, "miller_ratio_pm_per_V": 0.102}, "structure": {"cell": {"a": 4.214, "b": 7.481, "c": 7.079}, "sites": [["Hg", "2a", 0, 0.1721, 0], ["Be", "2b", 0.5, 0.343, 0.4889], ["Te", "2a", 0, 0.19, 0.3944], ["Te", "2b", 0.5, 0.3668, 0.8352]], "relaxed_in": "r²SCAN+rVV10", "starting_structure": "a calculated one from the Alexandria database"}, "ground_state": {"method": "r²SCAN+rVV10", "program": "dft", "energy_above_hull_meV_per_atom": 36, "magnetic_order": "none"}, "notes_on_the_results": {"notes": ["Miller's ratio is the powder's d over the cube of the mean linear susceptibility. The run bounds its own numerical error at 0.04 pm/V in an entry of d."]}, "run_times": {"this_property": ["r²SCAN DFPT Raman tensors and χ⁽²⁾ with their ground state (8 atoms, 72 k-points, 468-point k-mesh for the density and further k-points of its own for the field's response): 13 min on 16 vCPUs (Intel Xeon)."]}}